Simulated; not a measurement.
{"material": "In₀.₀₆₂₅Ga₀.₉₃₇₅N/In₀.₂₅Al₀.₄₃₇₅Ga₀.₃₁₂₅N on In₀.₀₆₂₅Ga₀.₉₃₇₅N(0001)", "family": "junctions of wurtzite nitrides and oxides", "design": {"substrate": "In0.0625Ga0.9375N", "face": "0001", "first": "In0.0625Ga0.9375N", "second": "In0.25Al0.4375Ga0.3125N"}, "junction": "In₀.₀₆₂₅Ga₀.₉₃₇₅N/In₀.₂₅Al₀.₄₃₇₅Ga₀.₃₁₂₅N on In₀.₀₆₂₅Ga₀.₉₃₇₅N(0001)", "substrate": "In0.0625Ga0.9375N", "face": "0001", "method": "VASP 6.6.1, with our DFT code for larger cells. Each layer is strained to the substrate's lattice and relaxed in r²SCAN+rVV10. Its band edges are HSE06's, plus the shift that spin–orbit coupling gives the valence edge in r²SCAN. In the first layer, the runs without and with the coupling were repeated with a tighter solver, and the shift is from those. A superlattice of the two, relaxed in r²SCAN, lines them up. An alloy's conduction edge is the centre of its lowest unfolded valley. For the second layer, our DFT code then relaxed the small cell and several random ones of 256 atoms in r²SCAN+rVV10, under the same strain, and calculated their levels in HSE06. The random cells' mean edges take the place of the small cell's. They are lined up with that cell by the mean potential at their atoms. The two programs' energies are matched at the small cell's highest filled and lowest empty levels, and our DFT code's unfolded weights are scaled to match VASP's in the small cell. The superlattice, the spin–orbit shift and the structures that are shown are the small cell's.", "check_against_measurements": {"summary": "Against ten measured wurtzite junctions, all with GaN or ZnO as one side, changes in the barrier for holes were worse than predicting none. That comes from ScAlN on GaN, which missed a second-hand value (Jin et al., 2020, as quoted by Lonergan et al., 2026) by 0.79 eV. Our DFT code gives the same barrier within 0.01, and the cause is unchecked. Scandium was left out of these rules after that was seen. The other nine missed by 0.07 on average, where their measured barriers average only 0.11 and none is over 0.25, so they miss the bar too. Of four barriers for electrons, two came out at about half the measured value, and one at over twice it. Larger barriers are unchecked, and the gaps weren't scored.", "properties": {"barrier for electrons": {"bar": "missed, with only four measured junctions against the six needed, which were 0.18 eV off on barriers that average 0.33", "least_change_taken_as_resolved": "0.35 eV"}, "barrier for holes": {"bar": "missed, with an error in a change of 0.25 eV, or 0.09 without one junction with scandium, where predicting no change has 0.17 and the bar is half of that", "least_change_taken_as_resolved": "0.35 eV"}}, "failed": {"barrier for holes, counting one junction with scandium, which was then left out of the family": "an error in a change of 0.25 eV, against a bar of 0.09 and 0.17 for predicting no change"}}, "limits": "The atoms are at rest and the interfaces abrupt. Each layer is taken as coherent and uniform, whether or not it could be grown so. This method's gaps are mostly too small, by up to about 0.3 eV in cubic III–V compounds, 0.5 in cubic II–VI ones and 0.9 in ZnO, so it can close a narrow gap that is really open. On this polar face the layers' polarisation gives them fields. The barriers are the steps at the interfaces, without those. In the second layer, the small cell lines indium up in a chain, which tends to lift and split its top valence levels. That is why the edges are from larger cells. The splitting and the structures that are shown, the superlattice's too, have the chain, and aren't the random alloy's. The random cells' standard errors are only from the scatter between them, and their edges aren't known to have converged with their size. In the second layer, the highest level of some random cells is a tail state with little of Γ's weight, and their band itself lies lower. The alloy of the first layer has only its small cell. An alloy's small cell can split its top valence bands without any strain, which lifts its valence edge. The small cell also mixes the valleys, so the conduction edge can lie 0.3 eV or more above the cell's lowest level, and is then uncertain by about 0.1. The line-up is the mean over two cuts of the alloy's cell, of which the first is shown. The check against measurements was made without the larger cells or the tighter solver, so it doesn't test those steps.", "definition": "A barrier is the step in energy that a carrier meets in passing from the first layer into the second, as the mean of the superlattice's two interfaces. For electrons it is the second layer's conduction edge less the first's, and for holes the first layer's valence edge less the second's.", "barriers_eV": {"HSE06": {"electrons": -0.06, "holes": 0.181}, "HSE06 with spin–orbit coupling": {"electrons": -0.06, "holes": 0.185}}, "alignment_as_calculated": "of type II, with electrons in the second layer and holes in the first, whose edges lie 2.87 eV apart, though its smaller barrier is near enough to zero for the method's error to change the type", "fields_along_0001_in_the_superlattices_layers_MV_per_cm": [-0.1, -0.6], "first_layer": {"material": "In0.0625Ga0.9375N", "cell": "one special quasirandom structure of 32 atoms", "unstrained_a_by_Vegards_law_A": 3.204, "mean_strain_in_plane_percent": 0.0, "strain_along_growth_axis_percent": 0.06, "mean_tensile_stress_in_plane_GPa": -0.0, "mean_bond_lengths_A": {"Ga–N": 1.952, "In–N": 2.095}, "band_gap_eV": {"HSE06": 2.933, "HSE06 with spin–orbit coupling": 2.93}, "HSE06_valleys_above_conduction_edge_eV": {"Γ": [0.0], "U": [2.31, 2.31, 2.31], "M": [3.29, 3.29, 3.29], "K": [3.3]}, "r2SCAN_splitting_of_top_two_valence_bands_by_strain_and_the_cells_low_symmetry_eV": 0.007, "structure_before_relaxing": {"cell_A": [[6.408, 0.0, 0.0], [-3.204, 5.549, 0.0], [0.0, 0.0, 10.428]], "symbols": ["In", "N", "Ga", "N", "Ga", "N", "Ga", "N", "Ga", "N", "Ga", "N", "Ga", "N", "Ga", "N", "Ga", "N", "Ga", "N", "Ga", "N", "Ga", "N", "Ga", "N", "Ga", "N", "Ga", "N", "Ga", "N"], "positions_A": [[0.0, 1.85, 1.304], [0.0, 1.85, 3.259], [1.602, 0.925, 3.91], [1.602, 0.925, 0.652], [0.0, 1.85, 6.518], [0.0, 1.85, 8.473], [1.602, 0.925, 9.124], [1.602, 0.925, 5.866], [-1.602, 4.625, 1.304], [-1.602, 4.625, 3.259], [0.0, 3.7, 3.91], [0.0, 3.7, 0.652], [-1.602, 4.625, 6.518], [-1.602, 4.625, 8.473], [0.0, 3.7, 9.124], [0.0, 3.7, 5.866], [3.204, 1.85, 1.304], [3.204, 1.85, 3.259], [4.806, 0.925, 3.91], [4.806, 0.925, 0.652], [3.204, 1.85, 6.518], [3.204, 1.85, 8.473], [4.806, 0.925, 9.124], [4.806, 0.925, 5.866], [1.602, 4.625, 1.304], [1.602, 4.625, 3.259], [3.204, 3.7, 3.91], [3.204, 3.7, 0.652], [1.602, 4.625, 6.518], [1.602, 4.625, 8.473], [3.204, 3.7, 9.124], [3.204, 3.7, 5.866]]}, "structure_after_relaxing": {"cell_A": [[6.408, 0.0, 0.0], [-3.204, 5.549, 0.0], [0.0, 0.0, 10.434]], "symbols": ["In", "N", "Ga", "N", "Ga", "N", "Ga", "N", "Ga", "N", "Ga", "N", "Ga", "N", "Ga", "N", "Ga", "N", "Ga", "N", "Ga", "N", "Ga", "N", "Ga", "N", "Ga", "N", "Ga", "N", "Ga", "N"], "positions_A": [[-0.0, 1.85, 1.316], [0.0, 1.85, 3.433], [1.617, 0.916, 3.949], [1.697, 0.87, 0.594], [0.0, 1.85, 6.517], [0.0, 1.85, 8.486], [1.617, 0.916, 9.091], [1.61, 0.92, 5.899], [-1.593, 4.63, 1.291], [-1.598, 4.627, 3.263], [-0.0, 3.718, 3.949], [0.0, 3.809, 0.594], [-1.609, 4.62, 6.519], [-1.613, 4.618, 8.465], [-0.0, 3.717, 9.091], [-0.0, 3.709, 5.899], [3.204, 1.839, 1.291], [3.204, 1.845, 3.263], [4.791, 0.916, 3.949], [4.711, 0.87, 0.594], [3.204, 1.858, 6.519], [3.204, 1.862, 8.465], [4.791, 0.916, 9.091], [4.798, 0.92, 5.899], [1.593, 4.63, 1.291], [1.598, 4.627, 3.263], [3.204, 3.7, 3.898], [3.204, 3.7, 0.663], [1.609, 4.62, 6.519], [1.613, 4.618, 8.465], [3.204, 3.7, 9.128], [3.204, 3.7, 5.857]]}}, "second_layer": {"material": "In0.25Al0.4375Ga0.3125N", "cell": "one special quasirandom structure of 32 atoms, and 12 random cells of 256 for its edges", "unstrained_a_by_Vegards_law_A": 3.237, "mean_strain_in_plane_percent": -1.02, "strain_along_growth_axis_percent": 1.02, "mean_tensile_stress_in_plane_GPa": -3.6, "mean_bond_lengths_A": {"Al–N": 1.907, "Ga–N": 1.957, "In–N": 2.101}, "band_gap_eV": {"HSE06": 3.054, "HSE06 with spin–orbit coupling": 3.055}, "standard_errors_of_the_random_cells_mean_eV": {"valence_edge": 0.023, "conduction_edge": 0.007, "gap": 0.028}, "small_cells_HSE06_valleys_above_its_own_conduction_edge_eV": {"Γ": [0.0], "U": [2.14, 2.08, 2.11], "K": [2.77], "M": [3.11, 3.02, 3.02]}, "small_cells_r2SCAN_splitting_of_top_two_valence_bands_by_strain_and_its_low_symmetry_eV": 0.082, "small_cells_own_highest_level_above_the_valence_edge_eV": 0.19, "structure_before_relaxing": {"cell_A": [[6.408, 0.0, 0.0], [-3.204, 5.549, 0.0], [0.0, 0.0, 10.508]], "symbols": ["In", "N", "Ga", "N", "Ga", "N", "Al", "N", "Ga", "N", "Al", "N", "In", "N", "Al", "N", "Al", "N", "Al", "N", "Ga", "N", "In", "N", "Al", "N", "Al", "N", "In", "N", "Ga", "N"], "positions_A": [[0.0, 1.85, 1.314], [0.0, 1.85, 3.284], [1.602, 0.925, 3.941], [1.602, 0.925, 0.657], [0.0, 1.85, 6.568], [0.0, 1.85, 8.538], [1.602, 0.925, 9.195], [1.602, 0.925, 5.911], [-1.602, 4.625, 1.314], [-1.602, 4.625, 3.284], [0.0, 3.7, 3.941], [0.0, 3.7, 0.657], [-1.602, 4.625, 6.568], [-1.602, 4.625, 8.538], [0.0, 3.7, 9.195], [0.0, 3.7, 5.911], [3.204, 1.85, 1.314], [3.204, 1.85, 3.284], [4.806, 0.925, 3.941], [4.806, 0.925, 0.657], [3.204, 1.85, 6.568], [3.204, 1.85, 8.538], [4.806, 0.925, 9.195], [4.806, 0.925, 5.911], [1.602, 4.625, 1.314], [1.602, 4.625, 3.284], [3.204, 3.7, 3.941], [3.204, 3.7, 0.657], [1.602, 4.625, 6.568], [1.602, 4.625, 8.538], [3.204, 3.7, 9.195], [3.204, 3.7, 5.911]]}, "structure_after_relaxing": {"cell_A": [[6.408, 0.0, 0.0], [-3.204, 5.549, 0.0], [0.0, 0.0, 10.551]], "symbols": ["In", "N", "Ga", "N", "Ga", "N", "Al", "N", "Ga", "N", "Al", "N", "In", "N", "Al", "N", "Al", "N", "Al", "N", "Ga", "N", "In", "N", "Al", "N", "Al", "N", "In", "N", "Ga", "N"], "positions_A": [[0.036, 1.848, 1.361], [-0.036, 1.857, 3.462], [1.611, 0.924, 3.954], [1.75, 0.91, 0.574], [0.004, 1.875, 6.539], [0.124, 1.936, 8.562], [1.621, 0.952, 9.225], [1.601, 1.012, 5.892], [-1.576, 4.641, 1.299], [-1.598, 4.594, 3.286], [-0.007, 3.696, 3.918], [0.05, 3.817, 0.62], [-1.62, 4.603, 6.636], [-1.576, 4.637, 8.778], [0.015, 3.702, 9.286], [-0.018, 3.61, 5.769], [3.198, 1.834, 1.364], [3.22, 1.852, 3.262], [4.782, 0.929, 3.93], [4.683, 0.849, 0.832], [3.192, 1.875, 6.528], [3.078, 1.907, 8.499], [4.791, 0.95, 9.264], [4.796, 1.029, 5.847], [1.587, 4.618, 1.372], [1.589, 4.619, 3.301], [3.201, 3.681, 3.849], [3.169, 3.669, 0.766], [1.614, 4.603, 6.566], [1.581, 4.495, 8.679], [3.189, 3.676, 9.332], [3.216, 3.591, 5.71]]}}, "superlattice_before_relaxing": {"cell_A": [[6.408, 0.0, 0.0], [-3.204, 5.549, 0.0], [0.0, 0.0, 31.477]], "symbols": ["In", "N", "Ga", "N", "Ga", "N", "Ga", "N", "Ga", "N", "Ga", "N", "Ga", "N", "Ga", "N", "Ga", "N", "Ga", "N", "Ga", "N", "Ga", "N", "Ga", "N", "Ga", "N", "Ga", "N", "Ga", "N", "In", "N", "Ga", "N", "Ga", "N", "Ga", "N", "Ga", "N", "Ga", "N", "Ga", "N", "Ga", "N", "In", "N", "Ga", "N", "Ga", "N", "Al", "N", "Ga", "N", "Al", "N", "In", "N", "Al", "N", "Al", "N", "Al", "N", "Ga", "N", "In", "N", "Al", "N", "Al", "N", "In", "N", "Ga", "N", "In", "N", "Ga", "N", "Ga", "N", "Al", "N", "Al", "N", "Al", "N", "Al", "N", "Al", "N"], "positions_A": [[-0.0, 1.85, 1.316], [0.0, 1.85, 3.433], [1.617, 0.916, 3.949], [1.697, 0.87, 0.594], [0.0, 1.85, 6.517], [0.0, 1.85, 8.486], [1.617, 0.916, 9.091], [1.61, 0.92, 5.899], [-1.593, 4.63, 1.291], [-1.598, 4.627, 3.263], [-0.0, 3.718, 3.949], [0.0, 3.809, 0.594], [-1.609, 4.62, 6.519], [-1.613, 4.618, 8.465], [-0.0, 3.717, 9.091], [0.0, 3.709, 5.899], [3.204, 1.839, 1.291], [3.204, 1.845, 3.263], [4.791, 0.916, 3.949], [4.711, 0.87, 0.594], [3.204, 1.858, 6.519], [3.204, 1.862, 8.465], [4.791, 0.916, 9.091], [4.798, 0.92, 5.899], [1.593, 4.63, 1.291], [1.598, 4.627, 3.263], [3.204, 3.7, 3.898], [3.204, 3.7, 0.663], [1.609, 4.62, 6.519], [1.613, 4.618, 8.465], [3.204, 3.7, 9.128], [3.204, 3.7, 5.857], [-0.0, 1.85, 11.75], [0.0, 1.85, 13.867], [1.617, 0.916, 14.383], [1.697, 0.87, 11.028], [-1.593, 4.63, 11.725], [-1.598, 4.627, 13.697], [-0.0, 3.718, 14.383], [0.0, 3.809, 11.028], [3.204, 1.839, 11.725], [3.204, 1.845, 13.697], [4.791, 0.916, 14.383], [4.711, 0.87, 11.028], [1.593, 4.63, 11.725], [1.598, 4.627, 13.697], [3.204, 3.7, 14.332], [3.204, 3.7, 11.097], [0.036, 1.848, 17.012], [-0.036, 1.857, 19.113], [1.611, 0.924, 19.605], [1.75, 0.91, 16.225], [0.004, 1.875, 22.189], [0.124, 1.936, 24.213], [1.621, 0.952, 24.876], [1.601, 1.012, 21.543], [-1.576, 4.641, 16.95], [-1.598, 4.594, 18.937], [-0.007, 3.696, 19.569], [0.05, 3.817, 16.271], [-1.62, 4.603, 22.286], [-1.576, 4.637, 24.429], [0.015, 3.702, 24.937], [-0.018, 3.61, 21.42], [3.198, 1.834, 17.015], [3.22, 1.852, 18.913], [4.782, 0.929, 19.581], [4.683, 0.849, 16.483], [3.192, 1.875, 22.179], [3.078, 1.907, 24.15], [4.791, 0.95, 24.915], [4.796, 1.029, 21.498], [1.587, 4.618, 17.023], [1.589, 4.619, 18.951], [3.201, 3.681, 19.5], [3.169, 3.669, 16.417], [1.614, 4.603, 22.217], [1.581, 4.495, 24.33], [3.189, 3.676, 24.983], [3.216, 3.591, 21.361], [0.036, 1.848, 27.563], [-0.036, 1.857, 29.663], [1.611, 0.924, 30.156], [1.75, 0.91, 26.776], [-1.576, 4.641, 27.501], [-1.598, 4.594, 29.488], [-0.007, 3.696, 30.12], [0.05, 3.817, 26.821], [3.198, 1.834, 27.566], [3.22, 1.852, 29.464], [4.782, 0.929, 30.132], [4.683, 0.849, 27.034], [1.587, 4.618, 27.574], [1.589, 4.619, 29.502], [3.201, 3.681, 30.05], [3.169, 3.669, 26.968]]}, "superlattice_after_relaxing": {"cell_A": [[6.408, 0.0, 0.0], [-3.204, 5.549, 0.0], [0.0, 0.0, 31.477]], "symbols": ["In", "N", "Ga", "N", "Ga", "N", "Ga", "N", "Ga", "N", "Ga", "N", "Ga", "N", "Ga", "N", "Ga", "N", "Ga", "N", "Ga", "N", "Ga", "N", "Ga", "N", "Ga", "N", "Ga", "N", "Ga", "N", "In", "N", "Ga", "N", "Ga", "N", "Ga", "N", "Ga", "N", "Ga", "N", "Ga", "N", "Ga", "N", "In", "N", "Ga", "N", "Ga", "N", "Al", "N", "Ga", "N", "Al", "N", "In", "N", "Al", "N", "Al", "N", "Al", "N", "Ga", "N", "In", "N", "Al", "N", "Al", "N", "In", "N", "Ga", "N", "In", "N", "Ga", "N", "Ga", "N", "Al", "N", "Al", "N", "Al", "N", "Al", "N", "Al", "N"], "positions_A": [[-0.03, 1.854, 1.26], [-0.01, 1.848, 3.391], [1.608, 0.915, 3.916], [1.691, 0.866, 0.614], [-0.005, 1.845, 6.504], [-0.003, 1.845, 8.48], [1.611, 0.912, 9.096], [1.603, 0.917, 5.876], [-1.61, 4.619, 1.271], [-1.609, 4.618, 3.243], [-0.006, 3.712, 3.923], [-0.013, 3.825, 0.549], [-1.613, 4.618, 6.506], [-1.614, 4.615, 8.459], [-0.004, 3.709, 9.095], [-0.005, 3.704, 5.88], [3.201, 1.848, 1.263], [3.201, 1.848, 3.238], [4.786, 0.914, 3.925], [4.682, 0.861, 0.529], [3.197, 1.852, 6.507], [3.2, 1.853, 8.461], [4.791, 0.913, 9.093], [4.793, 0.916, 5.881], [1.585, 4.629, 1.252], [1.593, 4.624, 3.232], [3.195, 3.697, 3.884], [3.194, 3.701, 0.569], [1.602, 4.617, 6.51], [1.607, 4.614, 8.462], [3.201, 3.694, 9.118], [3.197, 3.696, 5.847], [-0.002, 1.845, 11.793], [-0.0, 1.843, 13.93], [1.644, 0.899, 14.393], [1.69, 0.867, 11.042], [-1.599, 4.621, 11.732], [-1.607, 4.613, 13.711], [0.007, 3.738, 14.397], [-0.002, 3.798, 11.04], [3.205, 1.839, 11.726], [3.208, 1.851, 13.699], [4.768, 0.894, 14.401], [4.716, 0.868, 11.036], [1.597, 4.622, 11.724], [1.611, 4.616, 13.696], [3.2, 3.692, 14.384], [3.204, 3.694, 11.089], [0.003, 1.841, 16.963], [-0.028, 1.86, 19.085], [1.624, 0.935, 19.586], [1.753, 0.88, 16.328], [0.017, 1.879, 22.191], [0.132, 1.94, 24.224], [1.625, 0.958, 24.893], [1.613, 1.019, 21.534], [-1.588, 4.625, 17.001], [-1.592, 4.591, 18.968], [0.009, 3.696, 19.56], [0.046, 3.841, 16.333], [-1.607, 4.609, 22.28], [-1.568, 4.645, 24.433], [0.02, 3.705, 24.946], [-0.002, 3.613, 21.416], [3.218, 1.833, 16.988], [3.251, 1.859, 18.896], [4.802, 0.939, 19.587], [4.673, 0.837, 16.343], [3.2, 1.878, 22.188], [3.086, 1.907, 24.165], [4.802, 0.958, 24.94], [4.807, 1.035, 21.504], [1.6, 4.634, 17.009], [1.607, 4.635, 18.942], [3.21, 3.682, 19.509], [3.169, 3.676, 16.386], [1.62, 4.611, 22.229], [1.585, 4.505, 24.345], [3.197, 3.681, 24.986], [3.219, 3.594, 21.372], [0.041, 1.863, 27.616], [-0.039, 1.872, 29.738], [1.63, 0.905, 30.168], [1.748, 0.918, 26.803], [-1.579, 4.639, 27.513], [-1.607, 4.586, 29.501], [-0.005, 3.737, 30.156], [0.051, 3.819, 26.835], [3.199, 1.85, 27.585], [3.217, 1.877, 29.49], [4.76, 0.902, 30.126], [4.69, 0.859, 27.068], [1.594, 4.616, 27.579], [1.594, 4.607, 29.501], [3.193, 3.699, 30.116], [3.172, 3.674, 26.968]]}, "run_times": ["r²SCAN+rVV10 relaxation of the 32-atom cell in our DFT code (32 atoms): 18 s on 16 vCPUs (Intel Xeon).", "HSE06 levels of the 32-atom cell in our DFT code (32 atoms): 46 s on 16 vCPUs (Intel Xeon).", "r²SCAN+rVV10 relaxation of a random cell of 256 atoms in our DFT code, 12 runs (256 atoms): 141 to 336 s each on 32 vCPUs (AMD EPYC, Intel Xeon).", "HSE06 levels of a random cell of 256 atoms in our DFT code, 6 runs (256 atoms): 192 to 297 s each on 32 vCPUs (AMD EPYC, Intel Xeon).", "HSE06 levels of a random cell of 256 atoms in our DFT code, 6 runs (256 atoms): 14 to 18 s each on one H100."]}